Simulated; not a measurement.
{"formula": "CaScB12", "space_group": "P4/mmm", "property": "plasma frequency and Fermi velocity", "method": {"name": "r²SCAN", "program": "The DFT code and BoltzTraP2 26.3.1", "known_error": "In our tests on 28 metals, its plasma frequencies missed the measured ones by 13% in the median and were mostly too high, most of all in the magnets Fe and FeSn, at 1.7 and 2.6 times the measured."}, "notes": ["BoltzTraP2 interpolated the bands from 160 irreducible k-points. The sums over the Fermi surface are at 300 K, without spin–orbit coupling. The plasma frequency is Drude's, unscreened. All electrons are taken to have one mean free path λ, which isn't calculated. Correlations that make electrons heavier are left out."], "structure": {"cell": {"a": 4.093, "c": 8.193}, "sites": [["Ca", "1a", 0, 0, 0], ["Sc", "1b", 0, 0, 0.5], ["B", "2h", 0.5, 0.5, 0.1015], ["B", "2h", 0.5, 0.5, 0.4013], ["B", "8t", 0.2, 0.5, 0.2527]], "relaxed_in": "r²SCAN", "starting_structure": "a calculated one from the Alexandria database"}, "values": {"plasma_frequency_eV": 3.03, "rms_fermi_velocity_1e5_m_per_s": 5.92, "resistivity_times_mean_free_path_1e-16_ohm_m2": 32.3, "lowest_plasma_frequency_eV": 2.35, "highest_plasma_frequency_eV": 3.31, "resistivity_times_mean_free_path_along_best_axis_1e-16_ohm_m2": 27.0, "resistivity_times_mean_free_path_along_worst_axis_1e-16_ohm_m2": 53.1}, "ground_state": {"method": "r²SCAN", "program": "dft", "energy_above_hull_meV_per_atom": 70, "magnetic_order": "none"}, "notes_on_the_results": {"notes": ["The plasma frequency is 3.31 eV in the ab plane and 2.35 along c, with a root mean square of 3.03. On their own k-mesh, these sums have 0.098 states per eV and atom at the Fermi level.", "The resistivity times λ is 27.0 × 10⁻¹⁶ Ω m² in the ab plane and 53.1 along c, with a harmonic mean of 32.3."]}, "run_times": {"this_property": ["r²SCAN single point with band energies (14 atoms, 384 k-points, bands at 65 k-points): 12 s on 4 vCPUs (AMD EPYC).", "r²SCAN single point with band energies, 2 runs (14 atoms, 384 k-points): 7 s (bands at 160 k-points) and 9 s (bands at 320 k-points) on 16 vCPUs (AMD EPYC).", "BoltzTraP2, band interpolation and Boltzmann transport, 2 runs (14 atoms, 2 bands): 4 s (160 irreducible k-points) and 5 s (65 irreducible k-points) on 4 vCPUs (AMD EPYC).", "Together these used 5.7 vCPU-minutes."]}}